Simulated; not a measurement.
{"formula": "CaPt3O4", "space_group": "Pm-3n", "property": "plasma frequency and Fermi velocity", "method": {"name": "r²SCAN", "program": "The DFT code and BoltzTraP2 26.3.1", "known_error": "In our tests on 28 metals, its plasma frequencies missed the measured ones by 13% in the median and were mostly too high, most of all in the magnets Fe and FeSn, at 1.7 and 2.6 times the measured."}, "notes": ["BoltzTraP2 interpolated the bands from 110 irreducible k-points. The sums over the Fermi surface are at 300 K, without spin–orbit coupling. The plasma frequency is Drude's, unscreened. All electrons are taken to have one mean free path λ, which isn't calculated. Correlations that make electrons heavier are left out."], "caution": "The crystal's structure or ground state is in some doubt; see the notes after the results.", "values": {"plasma_frequency_eV": 1.73, "rms_fermi_velocity_1e5_m_per_s": 3.5, "resistivity_times_mean_free_path_1e-16_ohm_m2": 62.8}, "structure": {"cell": {"a": 5.803}, "sites": [["Ca", "2a", 0, 0, 0], ["Pt", "6c", 0.25, 0, 0.5], ["O", "8e", 0.25, 0.25, 0.25]], "relaxed_in": "r²SCAN", "starting_structure": "a calculated one from the Materials Project"}, "ground_state": {"method": "r²SCAN", "program": "dft", "energy_above_hull_meV_per_atom": 27, "magnetic_order": "none"}, "notes_on_the_results": {"notes": ["On their own k-mesh, these sums have 0.11 states per eV and atom at the Fermi level.", "The remaining notes are on the crystal's structure and ground state.", "The ground state's bands, in r²SCAN, touch or overlap only slightly, and that functional can close a real gap."]}, "run_times": {"this_property": ["r²SCAN single point with band energies, 3 runs (16 atoms, 256 k-points): from 14 s (bands at 28 k-points) to 18 s (bands at 55 k-points) on 4 vCPUs (AMD EPYC), summing to 50 s.", "r²SCAN single point with band energies, 3 runs (16 atoms, 256 k-points): from 10 s (bands at 110 k-points) to 23 s (bands at 320 k-points) on 16 vCPUs (AMD EPYC), summing to 54 s.", "BoltzTraP2, band interpolation and Boltzmann transport, 3 runs (16 atoms, 4 bands): from 4 s (28 irreducible k-points) to 6 s (110 irreducible k-points) on 4 vCPUs (AMD EPYC), summing to 15 s.", "Together these used 19 vCPU-minutes."]}}